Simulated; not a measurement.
{"film": "amorphous Ga–Zn oxide (Ga:Zn = 2:1)", "defect": "one H in an oxygen vacancy", "method": "Plane-wave PAW DFT in VASP 6.6.1, with the potentials In_d, Ga_d_GW, Zn, O and H, at 450 eV, in a periodic amorphous cell of about 72 metal atoms, made self-consistent at the one k-point (¼, ¼, ¼). Each run begins with a rough one in PBEsol, which in a charged cell gives a BRMIX warning, as it starts from neutral atoms. Every run is a single point at a structure that r²SCAN relaxed in our DFT code, in a cell that a learned potential had quenched. A defect's structure is a minimum from a search about one site. It needn't be the lowest there, nor its charge the stable one. The cell has one defect for about 100 O, and a uniform background cancels any charge. Its O are matched to the perfect film's by the least movement, which also names any vacant site, and a distance from the defect is from the nearest of that site and its H. r²SCAN and LAK are meta-GGAs, and HSE06 is a screened hybrid. A hyperfine coupling, as ESR or ENDOR sees it, is between the cell's one unpaired electron and a nucleus, with the atoms at rest, scalar relativity and no spin–orbit coupling. It has an isotropic (Fermi contact) part and a dipolar one, and its principal values include both. The core's polarisation is included for O, and left out for the metals. The nuclear g-factors are 5.586 for ¹H, −0.758 for ¹⁷O, 1.231 for ¹¹⁵In, 1.344 for ⁶⁹Ga and 0.350 for ⁶⁷Zn, from PySCF's table. An atom's spin is that within its own sphere, so the atoms' spins add up to less than one, and H's small sphere holds only about 37% of a neutral H atom's. The spread is the share of the atoms over which the spin lies, by the participation ratio of their spins' sizes. The pattern's standard deviation is that in field of all the ESR lines together, resolved splittings included, from the couplings of all the cell's In, Ga and H, taken as those isotopes, over all directions, at a g of 2 and in a much greater field. It isn't one line's width, and where one nucleus gives most of it, ESR may see separate lines. In, Ga and Zn count as bonded to O within 2.65, 2.35 and 2.5 Å, and to H within 2.45, 2.2 and 2.25, and H to O within 1.3.", "film's_making": "The film is modelled by 8 cubic, periodic and stoichiometric cells of 168 atoms, with no surface and no hydrogen of their own. A learned potential cooled each from a melt, at 10 K/ps from 1,900 to 700 K, at no pressure. r²SCAN relaxed the cells to zero pressure, though a cube keeps a shear stress of about 1 GPa, and aged them: it put a vacancy (neutral, and +2) or a proton at each O, or a hydride beside each metal atom, relaxed, undid that and relaxed again, and kept any form that was over 0.04 eV lower with no O–O or metal–metal bond. A wider search can still find lower ones. A sputtered or ALD film isn't made so, and its structure may differ.", "known_errors": "Such a form is almost never the stable one, and many sites have none. Of about 2,100, 99% lay over the mean of the two neighbouring charges in HSE06, and a neutral H atom by 1.7 to 3.2 eV. In eight small radicals in r²SCAN, each element's largest principal values were on average within 3% of those of PySCF with all electrons. In another, whose spin lies in a p orbital of O, r²SCAN's isotropic part there was 50% too large, and HSE06's 4%. At a Zn with spin in its d shell, the core's term that is left out can exceed the isotropic coupling. In six defects' cells in r²SCAN, four k-points moved the largest isotropic coupling by at most 3%, though in three the gap closed, so a larger cell, which wasn't tried, might not hold the electron so. LAK's and HSE06's values are at r²SCAN's structure, and would differ at their own. No second code has repeated a film.", "lab_check": "Against the largest principal values at ten nuclei, of interstitial Zn in ZnSe, H in CaF₂, muonium in MgO and the radicals ZnH, GaO and InO, HSE06's median miss was 5%, with eight within 30%, which passes our bars of 15% and three quarters. r²SCAN's was 5%, and LAK's 6%. But the only Ga and In among them, in GaO and InO, were 46 and 68% too small in HSE06, 30 and 44% in r²SCAN, and 10 and 12% in LAK. We found no measured coupling of a vacancy, or in a film.", "series": "Hyperfine couplings: single H atoms in oxygen vacancies in amorphous Ga–Zn oxide (Ga:Zn = 2:1)", "cell": {"name": "cell 8, site 160", "atoms_with_no_defect": "Ga48 Zn24 O96", "side_Å": 12.94, "film's_density_g/cm³": 5.08}, "charge": "0", "hydrogen_is": "H on metal", "metals_about_the_vacant_site_in_the_perfect_film": "Ga2Zn", "atoms_within_4_Å_of_the_defect_or_described_below,_by_their_numbers_in_this_cell,_xyz_in_Å": "the vacant site: -0.01 0.00 0.10; H 167: 0.00 0.00 0.00; Ga 33: 0.75 -1.45 -0.07; Zn 60: 0.47 1.55 -0.64; O 108: 2.53 -0.49 -0.51; O 165: -1.20 -2.39 0.10; O 74: 0.63 2.40 1.09; O 100: -2.11 -0.04 1.83; O 83: 0.89 -1.82 -1.91; O 152: -1.17 2.46 -1.21; Ga 19: -2.67 -1.29 0.57; O 91: 0.57 -1.71 2.50; O 137: -2.98 -0.34 -0.97; Zn 69: -0.89 -0.63 3.22; Ga 6: -1.04 2.81 1.72; O 151: 2.70 0.56 2.12; O 98: 1.66 -2.97 0.56; Ga 29: 2.47 -0.70 -2.35; O 158: 1.82 2.66 -1.46; Ga 46: 1.45 1.95 2.70; O 92: 1.41 0.50 -3.34; O 136: 0.69 0.57 3.73; O 89: -1.52 0.24 -3.46; Ga 7: 3.75 0.32 0.63; Ga 23: -1.91 1.89 -2.77; Ga 0: 2.08 -0.78 3.30; Zn 70: -2.58 -1.22 -2.67; Ga 15: -3.40 1.33 2.12; Zn 59: -5.50 3.23 1.50; O 133: -1.87 4.35 1.11", "about_this_form": ["A wider search in r²SCAN has since found a lower form at this site and charge."], "electrons": "one more than O²⁻, OH⁻, H⁻ and H₂ need", "spin's_spread": {"r²SCAN": 0.045, "LAK": 0.045, "HSE06": 0.041}, "atom_with_the_most_spin_in_its_sphere": {"r²SCAN": "Ga 6", "LAK": "Ga 6", "HSE06": "Ga 6"}, "nuclei,_which_are_any_H_and_the_atoms_with_the_most_spin_or_contact_density": [{"nucleus": "¹H of atom 167", "neighbours_(and_how_many_O_each_metal_has)": "Ga at 1.63 Å (4 O), Zn at 1.74 Å (3 O); nearest O at 2.62 and 2.67 Å", "spin_in_s,_p_and_d": {"r²SCAN": "0.000 0.000 0.000", "LAK": "0.000 0.000 0.000", "HSE06": "0.000 0.000 0.000"}, "isotropic_coupling_MHz": {"r²SCAN": 1.6, "LAK": 1.2, "HSE06": 1.4}, "principal_values_MHz": {"r²SCAN": [0.2, 0.8, 3.9], "LAK": [-0.2, 0.4, 3.6], "HSE06": [-0.1, 0.5, 3.8]}}, {"nucleus": "⁶⁹Ga of atom 6", "neighbours": "O at 1.83, 1.85 and 1.85 Å; nearest metal Ga at 2.81 Å", "from_the_defect_Å": 3.41, "in_the_perfect_film": "O at 1.84, 1.87, 1.87, 1.89 and 2.30 Å; nearest metal Ga at 2.78 Å", "moved_from_there_Å": 1.69, "spin_in_s,_p_and_d": {"r²SCAN": "0.073 0.092 0.013", "LAK": "0.076 0.093 0.012", "HSE06": "0.076 0.096 0.015"}, "isotropic_coupling_MHz": {"r²SCAN": 1408, "LAK": 1454, "HSE06": 1432}, "principal_values_MHz": {"r²SCAN": [1344, 1348, 1532], "LAK": [1385, 1389, 1588], "HSE06": [1365, 1368, 1562]}}, {"nucleus": "⁶⁹Ga of atom 15", "neighbours": "O at 1.85, 1.87, 1.91 and 2.20 Å; nearest metal Ga at 2.82 Å", "from_the_defect_Å": 4.17, "in_the_perfect_film": "O at 1.82, 1.83, 1.84 and 1.85 Å; nearest metal Ga at 3.01 Å", "moved_from_there_Å": 1.28, "spin_in_s,_p_and_d": {"r²SCAN": "0.043 0.049 0.013", "LAK": "0.041 0.048 0.013", "HSE06": "0.044 0.052 0.015"}, "isotropic_coupling_MHz": {"r²SCAN": 820, "LAK": 785, "HSE06": 832}, "principal_values_MHz": {"r²SCAN": [782, 784, 893], "LAK": [744, 747, 864], "HSE06": [792, 794, 909]}}, {"nucleus": "¹⁷O of atom 100", "neighbours_(and_how_many_O_each_metal_has)": "Ga at 1.87 Å (4 O), Ga at 1.91 Å (4 O), Zn at 1.94 Å (4 O)", "from_the_defect_Å": 2.72, "in_the_perfect_film": "Ga at 1.82 Å (4 O), Ga at 1.83 Å (4 O), Zn at 1.92 Å (4 O)", "moved_from_there_Å": 0.23, "spin_in_s,_p_and_d": {"r²SCAN": "0.013 0.071 0.000", "LAK": "0.013 0.075 0.000", "HSE06": "0.013 0.068 0.000"}, "isotropic_coupling_MHz": {"r²SCAN": -115, "LAK": -117, "HSE06": -115}, "principal_values_MHz": {"r²SCAN": [-100, -101, -144], "LAK": [-103, -103, -145], "HSE06": [-100, -101, -143]}}, {"nucleus": "¹⁷O of atom 133", "neighbours_(and_how_many_O_each_metal_has)": "Ga at 1.84 Å (4 O), Ga at 1.85 Å (3 O), Zn at 2.04 Å (4 O)", "from_the_defect_Å": 4.84, "in_the_perfect_film": "Ga at 1.83 Å (4 O), Ga at 1.84 Å (5 O), Zn at 2.01 Å (4 O)", "moved_from_there_Å": 0.25, "spin_in_s,_p_and_d": {"r²SCAN": "0.005 0.074 0.000", "LAK": "0.005 0.076 0.000", "HSE06": "0.005 0.072 0.000"}, "isotropic_coupling_MHz": {"r²SCAN": -46.1, "LAK": -48.4, "HSE06": -44.0}, "principal_values_MHz": {"r²SCAN": [-30.6, -30.9, -76.7], "LAK": [-33.8, -33.9, -77.5], "HSE06": [-28.6, -29.1, -74.4]}}, {"nucleus": "⁶⁹Ga of atom 19", "neighbours": "O at 1.84, 1.87, 1.89 and 1.89 Å; nearest metal Ga at 3.14 Å", "from_the_defect_Å": 2.99, "in_the_perfect_film": "O at 1.82, 1.82, 1.85 and 1.86 Å; nearest metal Ga at 2.81 Å", "moved_from_there_Å": 1.15, "spin_in_s,_p_and_d": {"r²SCAN": "0.005 0.005 0.002", "LAK": "0.004 0.005 0.002", "HSE06": "0.004 0.005 0.002"}, "isotropic_coupling_MHz": {"r²SCAN": 93, "LAK": 84, "HSE06": 78}, "principal_values_MHz": {"r²SCAN": [88, 89, 101], "LAK": [79, 80, 93], "HSE06": [74, 75, 87]}}, {"nucleus": "⁶⁷Zn of atom 59", "neighbours": "O at 1.96, 1.98, 2.01 and 2.05 Å; nearest metal Ga at 2.71 Å", "from_the_defect_Å": 6.53, "in_the_perfect_film": "O at 1.88, 2.00, 2.02 and 2.09 Å; nearest metal Ga at 2.72 Å", "moved_from_there_Å": 0.12, "spin_in_s,_p_and_d": {"r²SCAN": "0.001 0.000 0.002", "LAK": "0.001 0.000 0.002", "HSE06": "0.001 0.000 0.001"}, "isotropic_coupling_MHz": {"r²SCAN": 5.1, "LAK": 3.5, "HSE06": 4.3}, "principal_values_MHz": {"r²SCAN": [4.6, 5.3, 5.5], "LAK": [3.0, 3.7, 3.9], "HSE06": [3.9, 4.5, 4.6]}}], "ESR_pattern's_standard_deviation_mT": {"whole": {"r²SCAN": 65.3, "LAK": 66.2, "HSE06": 66.4}, "without_the_nucleus_that_adds_most": {"r²SCAN": 33.0, "LAK": 31.6, "HSE06": 33.4}}, "run_times": ["r²SCAN single point with spin, and hyperfine couplings, in VASP (168 atoms): 1,316 s on 16 vCPUs (Intel Xeon).", "LAK single point with spin, and hyperfine couplings, in VASP (168 atoms): 2,872 s on 16 vCPUs (AMD EPYC).", "HSE06 single point with spin, and hyperfine couplings, in VASP (168 atoms): 3,547 s on 32 vCPUs (AMD EPYC)."]}